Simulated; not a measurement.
{"material": "P4/mcc NbTe₄(100) on Pbcn V₂C(111)", "family": "joints between two conductors", "design": {"substrate": "V2C", "film": "NbTe4", "fit": 1}, "method": "One abrupt interface between two stoichiometric slabs in vacuum, at 0 K, with the film strained to the substrate. Indices are on the axes of each space group's standard setting. Each crystal was relaxed beforehand in r²SCAN+rVV10 in VASP. The learned potential PET-MAD ranked its faces and endings, and with D3 chose the arrangement, and but for magnetic metals and some other magnets set the film's thinning and inner displacements and each slab's far face, which DFT holds as they are. r²SCAN+rVV10 in our DFT code (PAW, 480 eV, dipole correction) relaxed up to 6 Å on each side of the interface, and the same atoms of each slab alone, for up to three pairs of endings. The values are those of the pair with the highest work of separation less the cost of its two cuts, which is the potential's less what the bare slabs gain in DFT.", "check_against_measurements": {"summary": "The works were compared with published values for 30 pairs. The 6 pairs of solid elements, whose values rest on estimated surface energies, were 0.27 J/m² off (root mean square), but the 24 of a metal on a carbide, nitride or boride, mostly measured as liquid drops and then raised by 28% (the median by which the solid metals' calculated surface energies exceed their liquids' measured surface tensions), were 1.3 J/m² too high on average, and their differences hardly beat predicting none (1.15 against 1.26 J/m²). The work functions of 41 faces, nearly all of elements, were 0.31 eV off, and 0.11 eV too low on average. Works between other compounds, and the distance, are unchecked. About a fifth of the library was added after this comparison: most of its magnets, ordered alloys and semimetals, every crystal of over 24 atoms, and those with Pr, Nd or a noble gas.", "properties": {"work of separation": {"bar": "missed, with an error in a change of 1.18 J/m², against a bar of 0.45 and 1.44 for predicting no change", "least_change_taken_as_resolved": "1.45 J/m²"}, "contact potential": {"bar": "missed, with an error in a change of 0.41 eV, against a bar of 0.30 and 0.82 for predicting no change", "least_change_taken_as_resolved": "0.45 eV"}}}, "warnings": ["Nothing tests how far the two crystals would react in time, or whether this interface could be grown. Other faces, endings or oxygen contents can give very different values."], "substrate": {"formula": "V2C", "space_group": "Pbcn", "lattice_lengths_A": [4.504, 5.737, 4.997], "face": "(111)", "cells_in_the_ending": 1, "outer_planes_before_relaxing": "V₂, V₂ at 0.9 Å, VC₂ at 1.3 Å, VC₂ at 1.9 Å", "on_the_relaxed_bare_face": "each element's outermost atom lies at a depth of 0.0 Å for V and 0.8 Å for C", "bare_work_function_eV": 3.81}, "film": {"formula": "NbTe4", "space_group": "P4/mcc", "lattice_lengths_A": [6.55, 6.55, 6.895], "face": "(100)", "cells_in_the_ending": 1, "outer_planes_before_relaxing": "Te₂, Te₂ at 1.2 Å, Nb₂ at 2.1 Å", "on_the_relaxed_bare_face": "each element's outermost atom lies at a depth of 0.0 Å for Te and 2.2 Å for Nb", "note": "The lattice lengths are the unstrained crystal's, and the bare levels the strained film's.", "bare_work_function_eV": 4.85}, "fit": "2 cells of NbTe₄(100) on 2 of V₂C(111), with [001] along [10-1], in 89.4 Å² and 136 atoms; the film is strained by +2.8% and −3.8% in the plane and +0.2% along its normal", "values": {"work_of_separation_J_per_m2": 2.27, "shortest_distance_across_A": 2.54, "contact_potential_eV": 1.05}, "standard_errors": {}, "definitions": {"work_of_separation_J_per_m2": "The energy to part the interface into two relaxed slabs, with the film still strained.", "shortest_distance_across_A": "The shortest distance between an atom of the substrate and one of the film.", "contact_potential_eV": "The film's work function less the substrate's, on the bare faces that join."}, "search": ["the learned potential PET-MAD, with D3's dispersion, relaxed 30 placings of 3 pairs of endings, and has a work of separation of 2.40 J/m² for this one", "V₂C ends, before relaxing and in one cell of its face, in V₂, V₂ at 0.9 Å, VC₂ at 1.3 Å, VC₂ at 1.9 Å", "NbTe₄ ends, before relaxing and in one cell of its face, in Te₂, Te₂ at 1.2 Å, Nb₂ at 2.1 Å"], "other_endings": ["in the same DFT with V₂C ending in V, V₂ at 0.6 Å, VC₂ at 1.0 Å, VC₂ at 1.6 Å (the cut goes through a plane of V₂, and leaves it partly filled, with V), which ranks 0.40 J/m² behind: contact potential +1.19 eV and work of separation 1.74 J/m², with a bare work function of 3.67 eV for V₂C and Te–C nearest across (its joined cell's furthest atom, of V, moved 0.27 Å)", "in the same DFT with V₂C ending in V₂, VC₂ at 0.5 Å, VC₂ at 1.1 Å, V₂ at 1.5 Å, which ranks 0.85 J/m² behind: contact potential +0.73 eV and work of separation 1.41 J/m², with a bare work function of 4.13 eV for V₂C and Te–C nearest across (its joined cell's furthest atom, of Te, moved 0.47 Å)"], "bonding": "shortest distance across 2.54 Å (Te–C, the film's atom first); contacts within 1.17 times their covalent radii and 0.7 Å of both atoms' shortest: Te–V 23.5 per nm² at 2.56–3.11 Å", "structure": {"cell_A": [[6.727, 0.0, 0.0], [0.697, 13.283, 0.0], [0.0, 0.0, 35.84]], "symbols": "V V C C V V C C V V V V V V C C V V C C V V V V V V C C V V C C V V V V V V C C V V C C V V V V V V C C V V C C V V V V V V C C V V C C V V V V V V C C V V C C V V V V V V C C V V C C V V V V Te Te Te Te Nb Nb Te Te Te Te Te Te Te Te Nb Nb Te Te Te Te Te Te Te Te Nb Nb Te Te Te Te Te Te Te Te Nb Nb Te Te Te Te", "substrate_atoms": 96, "positions_from_the_learned_potential_A": [[1.83, 3.08, 6.7], [3.92, 1.14, 6.88], [0.56, 4.62, 6.79], [1.94, 1.08, 6.68], [6.76, 0.99, 7.25], [5.79, 5.84, 7.31], [5.31, 2.38, 7.42], [3.82, 5.63, 7.41], [1.87, 5.65, 7.79], [3.91, 3.71, 7.99], [6.65, 3.51, 8.37], [2.08, 1.69, 8.76], [4.87, 1.43, 9.23], [3.97, 6.18, 9.44], [3.47, 2.79, 9.71], [1.99, 6.11, 9.72], [6.72, 5.94, 9.84], [2.08, 4.17, 10.19], [1.63, 0.67, 10.41], [6.84, 4.0, 10.37], [4.87, 3.93, 10.63], [0.21, 2.03, 10.85], [3.04, 1.76, 11.35], [5.07, 0.03, 11.62], [4.89, 6.39, 12.1], [0.24, 4.49, 12.32], [6.49, 1.1, 12.55], [4.99, 4.42, 12.56], [3.01, 4.24, 12.74], [5.1, 2.49, 13.12], [1.64, 5.62, 13.26], [3.12, 2.32, 13.31], [1.14, 2.23, 13.51], [3.22, 0.35, 13.75], [6.02, 0.05, 14.17], [5.07, 5.01, 14.48], [1.21, 4.7, 14.98], [3.23, 2.82, 15.3], [6.52, 6.05, 15.39], [1.21, 2.71, 15.43], [5.93, 2.58, 15.6], [1.2, 0.73, 15.83], [4.66, 4.04, 16.17], [5.92, 0.61, 16.07], [4.04, 0.65, 16.44], [3.23, 5.32, 16.73], [6.11, 5.06, 17.03], [1.14, 3.26, 17.3], [5.54, 9.72, 6.7], [0.91, 7.78, 6.88], [4.27, 11.27, 6.79], [5.65, 7.73, 6.68], [3.74, 7.63, 7.25], [2.77, 12.48, 7.31], [2.29, 9.02, 7.42], [0.81, 12.27, 7.41], [5.58, 12.3, 7.79], [0.9, 10.35, 7.99], [3.64, 10.15, 8.37], [5.79, 8.33, 8.76], [1.86, 8.07, 9.23], [0.96, 12.82, 9.44], [7.19, 9.44, 9.71], [5.7, 12.76, 9.72], [3.71, 12.59, 9.84], [5.79, 10.81, 10.19], [5.34, 7.31, 10.41], [3.82, 10.65, 10.37], [1.86, 10.57, 10.63], [3.92, 8.67, 10.85], [6.75, 8.4, 11.35], [2.06, 6.67, 11.62], [1.88, 13.03, 12.1], [3.95, 11.14, 12.32], [3.48, 7.75, 12.56], [1.97, 11.06, 12.57], [6.72, 10.89, 12.74], [2.1, 9.14, 13.12], [5.31, 12.26, 13.27], [6.84, 8.97, 13.29], [4.87, 8.88, 13.54], [6.96, 6.99, 13.71], [3.05, 6.7, 14.21], [2.07, 11.61, 14.52], [4.88, 11.36, 15.01], [7.04, 9.48, 15.24], [3.46, 12.75, 15.47], [5.02, 9.38, 15.47], [3.03, 9.21, 15.77], [5.09, 7.41, 15.85], [1.6, 10.62, 16.25], [3.17, 7.25, 16.22], [1.23, 7.22, 16.2], [6.97, 11.97, 16.75], [3.02, 11.76, 17.1], [5.29, 10.05, 17.28], [3.08, 1.36, 29.16], [6.81, 9.23, 29.16], [3.47, 10.71, 28.05], [7.1, 13.17, 28.06], [1.75, 8.62, 26.93], [5.12, 8.62, 26.93], [3.75, 13.07, 26.07], [6.82, 10.79, 26.07], [3.43, 9.64, 24.81], [6.44, 0.94, 24.81], [3.3, 0.99, 22.61], [6.59, 9.6, 22.71], [3.26, 10.65, 21.52], [7.37, 13.2, 21.53], [1.58, 8.51, 20.67], [4.91, 8.52, 20.6], [4.06, 13.07, 19.33], [6.65, 10.71, 19.55], [3.04, 9.5, 18.5], [0.2, 0.92, 18.42], [3.42, 8.0, 29.16], [6.46, 2.59, 29.16], [3.12, 4.07, 28.05], [6.75, 6.53, 28.06], [1.41, 1.98, 26.93], [4.77, 1.98, 26.93], [3.41, 6.43, 26.07], [6.48, 4.15, 26.07], [3.08, 3.0, 24.81], [6.79, 7.58, 24.81], [3.27, 7.53, 22.76], [6.63, 2.98, 22.73], [3.31, 4.12, 21.45], [6.61, 6.46, 21.6], [1.6, 2.0, 20.57], [5.01, 1.98, 20.53], [3.15, 6.31, 19.48], [6.64, 4.15, 19.56], [3.52, 2.82, 18.2], [6.31, 7.57, 18.26]], "relaxed_positions_A": [[1.83, 3.08, 6.7], [3.92, 1.14, 6.88], [0.56, 4.62, 6.79], [1.94, 1.08, 6.68], [6.76, 0.99, 7.25], [5.79, 5.84, 7.31], [5.31, 2.38, 7.42], [3.82, 5.63, 7.41], [1.87, 5.65, 7.79], [3.91, 3.71, 7.99], [6.65, 3.51, 8.37], [2.08, 1.69, 8.76], [4.87, 1.43, 9.23], [3.97, 6.18, 9.44], [3.47, 2.79, 9.71], [1.99, 6.11, 9.72], [6.72, 5.94, 9.84], [2.08, 4.17, 10.19], [1.63, 0.67, 10.41], [6.84, 4.0, 10.37], [4.87, 3.93, 10.63], [0.21, 2.03, 10.85], [3.04, 1.76, 11.35], [5.07, 0.03, 11.62], [4.91, 6.4, 12.13], [0.26, 4.48, 12.33], [6.49, 1.1, 12.55], [5.0, 4.41, 12.56], [3.01, 4.25, 12.73], [5.11, 2.49, 13.12], [1.64, 5.63, 13.28], [3.12, 2.34, 13.32], [1.12, 2.27, 13.51], [3.22, 0.36, 13.75], [6.06, 0.04, 14.17], [5.06, 5.03, 14.47], [1.23, 4.7, 15.02], [3.24, 2.82, 15.31], [6.52, 6.05, 15.4], [1.2, 2.71, 15.43], [5.92, 2.55, 15.61], [1.2, 0.72, 15.83], [4.67, 4.04, 16.18], [5.9, 0.59, 16.1], [4.02, 0.66, 16.51], [3.22, 5.33, 16.69], [6.12, 5.03, 17.03], [1.11, 3.19, 17.32], [5.54, 9.72, 6.7], [0.91, 7.78, 6.88], [4.27, 11.27, 6.79], [5.65, 7.73, 6.68], [3.74, 7.63, 7.25], [2.77, 12.48, 7.31], [2.29, 9.02, 7.42], [0.81, 12.27, 7.41], [5.58, 12.3, 7.79], [0.9, 10.35, 7.99], [3.64, 10.15, 8.37], [5.79, 8.33, 8.76], [1.86, 8.07, 9.23], [0.96, 12.82, 9.44], [7.19, 9.44, 9.71], [5.7, 12.76, 9.72], [3.71, 12.59, 9.84], [5.79, 10.81, 10.19], [5.34, 7.31, 10.41], [3.82, 10.65, 10.37], [1.86, 10.57, 10.63], [3.92, 8.67, 10.85], [6.75, 8.4, 11.35], [2.06, 6.67, 11.62], [1.91, 13.04, 12.13], [3.97, 11.12, 12.34], [3.48, 7.75, 12.56], [1.99, 11.06, 12.57], [6.73, 10.9, 12.74], [2.11, 9.14, 13.11], [5.33, 12.28, 13.3], [6.85, 8.98, 13.27], [4.87, 8.92, 13.53], [6.96, 7.0, 13.71], [3.06, 6.7, 14.2], [2.09, 11.63, 14.52], [4.91, 11.36, 15.05], [7.07, 9.48, 15.22], [3.48, 12.76, 15.48], [5.02, 9.38, 15.43], [3.04, 9.2, 15.72], [5.09, 7.41, 15.86], [1.61, 10.62, 16.27], [3.16, 7.27, 16.21], [1.21, 7.26, 16.22], [6.97, 11.96, 16.78], [3.03, 11.74, 17.07], [5.45, 9.84, 17.28], [3.12, 1.39, 29.28], [6.85, 9.26, 29.28], [3.52, 10.74, 28.17], [7.14, 13.2, 28.18], [1.8, 8.65, 27.04], [5.16, 8.65, 27.05], [3.8, 13.1, 26.19], [6.87, 10.82, 26.19], [3.47, 9.67, 24.93], [6.49, 0.97, 24.93], [3.33, 1.1, 22.66], [6.65, 9.57, 22.78], [3.33, 10.71, 21.57], [7.37, 13.22, 21.55], [1.68, 8.6, 20.72], [4.93, 8.58, 20.61], [4.03, 13.11, 19.35], [6.68, 10.73, 19.55], [3.12, 9.52, 18.48], [0.23, 0.9, 18.39], [3.47, 8.03, 29.28], [6.5, 2.62, 29.28], [3.17, 4.1, 28.17], [6.8, 6.56, 28.18], [1.45, 2.01, 27.04], [4.81, 2.01, 27.05], [3.45, 6.46, 26.19], [6.52, 4.18, 26.19], [3.13, 3.03, 24.93], [6.84, 7.61, 24.93], [3.34, 7.65, 22.84], [6.65, 2.93, 22.75], [3.34, 4.1, 21.47], [6.67, 6.57, 21.64], [1.6, 2.01, 20.56], [5.06, 1.98, 20.51], [3.21, 6.39, 19.62], [6.67, 4.16, 19.59], [3.49, 2.88, 18.21], [6.32, 7.48, 18.29]], "largest_force_eV_per_A": 0.021}, "run_times": ["structure search with the learned potential PET-MAD and D3 (136 atoms): 305 s on 16 vCPUs (AMD EPYC).", "r²SCAN+rVV10 relaxation of a slab in our DFT code, 7 runs (40 to 136 atoms): 79 to 1,389 s each on 16 vCPUs (Intel Xeon).", "r²SCAN+rVV10 single point of a slab in our DFT code, 3 runs (136 atoms): 310 to 356 s each on 60 vCPUs (Intel Xeon).", "r²SCAN+rVV10 single point of a slab in our DFT code, 4 runs (40 to 96 atoms): 43 to 287 s each on 16 vCPUs (Intel Xeon)."]}